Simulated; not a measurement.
{"formula": "AgCuFe2O4", "space_group": "P-6m2", "property": "infrared spectrum", "method": {"name": "r²SCAN+U (U = 2.5 eV on Fe), from the harmonic vibrations at Γ and the Born charges, with those charges from Berry phases, and with the electronic permittivity in HSE06", "program": "dft", "known_error": "In our tests of r²SCAN on 200 measured infrared and Raman lines of 41 crystals, half of the frequencies were within 1.6% and nine in ten within 7%, soft ones worst, but no intensity was compared with a measurement; none of those tests was on a magnet."}, "notes": ["In our tests HSE06's electronic permittivity was 5% below the measured one in MnO, and 7 to 25% below PBEsol+U's in four oxides.", "By symmetry, the optical modes are 3A1′ + 3E″, seen in Raman spectra alone; 4A2″, seen in infrared spectra alone; and 4E′, seen in both Raman and infrared spectra.", "Only a few kinds of bond are examined in naming a mode's motion, so it may also stretch others.", "The magnetic order has less symmetry than the atoms, and the modes are averaged over its domains, so any splitting that it causes is left out.", "The lines are at their harmonic, transverse frequencies. Stability away from Γ wasn't calculated. Intensities are areas, averaged over directions and for a mole of the formula as it's written. A relative one has the largest as 100, and is null where symmetry forbids the line. Brackets give the direction of the field that is absorbed. Only the main shares of the kinetic energy are given.", "The remaining notes are on the crystal's structure and ground state.", "r²SCAN binds monovalent Cu in oxides too weakly against divalent Cu and the metal, by about 0.1 eV for each Cu atom in our test against measurement. So it makes Cu₂O unstable against CuO and Cu, though the real one is stable.", "In our tests on oxides, the gap in r²SCAN with a U missed measured ones by 0.5 eV on average, and was about as often too wide as too narrow.", "r²SCAN+U can choose the wrong magnetic order, or give one to a crystal that really has none."], "caution": "The crystal's structure or ground state is in some doubt; see the notes after the results.", "values": {"infrared_active_lines": 8, "strongest_line_cm-1": 337, "its_intensity_km_per_mol": 3980, "total_intensity_km_per_mol": 5492, "highest_polar_longitudinal_frequency_cm-1": 714, "lines": [{"frequency_cm-1": 43, "symmetry": "E″", "relative_intensity": null, "raman_active": true, "kinetic_energy": "Fe 66%, O 34%"}, {"frequency_cm-1": 68, "symmetry": "E′ (⊥ c)", "relative_intensity": 0, "raman_active": true, "kinetic_energy": "Ag 68%, Cu 16%"}, {"frequency_cm-1": 120, "symmetry": "E′ (⊥ c)", "relative_intensity": 0, "raman_active": true, "kinetic_energy": "Cu 64%, Fe 29%"}, {"frequency_cm-1": 205, "symmetry": "A2″ (∥ c)", "relative_intensity": 0, "raman_active": false, "kinetic_energy": "Ag 55%, Cu 32%"}, {"frequency_cm-1": 231, "symmetry": "A1′", "relative_intensity": null, "raman_active": true, "kinetic_energy": "Fe 85%"}, {"frequency_cm-1": 322, "symmetry": "E″", "relative_intensity": null, "raman_active": true, "kinetic_energy": "O 66%, Fe 34%"}, {"frequency_cm-1": 322, "symmetry": "A2″ (∥ c)", "relative_intensity": 2, "raman_active": false, "kinetic_energy": "Fe 56%, Cu 33%"}, {"frequency_cm-1": 337, "symmetry": "E′ (⊥ c)", "relative_intensity": 100, "raman_active": true, "kinetic_energy": "O 72%, Fe 27%"}, {"frequency_cm-1": 352, "symmetry": "E″", "relative_intensity": null, "raman_active": true, "kinetic_energy": "O 100%"}, {"frequency_cm-1": 369, "symmetry": "E′ (⊥ c)", "relative_intensity": 2, "raman_active": true, "kinetic_energy": "O 99%"}, {"frequency_cm-1": 565, "symmetry": "A2″ (∥ c)", "relative_intensity": 32, "raman_active": false, "kinetic_energy": "O 83%"}, {"frequency_cm-1": 613, "symmetry": "A1′", "relative_intensity": null, "raman_active": true, "kinetic_energy": "O 87%"}, {"frequency_cm-1": 672, "symmetry": "A1′", "relative_intensity": null, "raman_active": true, "kinetic_energy": "O 98%", "motion": "stretches Cu–O"}, {"frequency_cm-1": 707, "symmetry": "A2″ (∥ c)", "relative_intensity": 0, "raman_active": false, "kinetic_energy": "O 87%", "motion": "stretches Cu–O"}]}, "structure": {"cell": {"a": 3.042, "c": 11.935}, "sites": [["Ag", "1a", 0, 0, 0], ["Cu", "1d", "1/3", "2/3", 0.5], ["Fe", "2i", "2/3", "1/3", 0.2606], ["O", "2g", 0, 0, 0.1749], ["O", "2h", "1/3", "2/3", 0.347]], "relaxed_in": "r²SCAN+U (U = 2.5 eV on Fe)", "starting_structure": "a calculated one from the Open Quantum Materials Database"}, "ground_state": {"method": "r²SCAN+U", "program": "dft", "energy_above_hull_meV_per_atom": 59, "magnetic_order": "antiferromagnetic"}, "notes_on_the_results": {"notes": ["The Born charges, as means over directions and each element's atoms, are 1.13 for Ag, 0.68 for Cu, 3.71 for Fe and −2.31 for O. A line's dipole needn't follow from the mean Born charges, since their principal values run from 0.67 to 2.06 for Ag, from 0.51 to 1.01 for Cu and from 2.67 to 4.23 for Fe.", "The remaining notes are on the crystal's structure and ground state.", "In its magnetic order, a distortion strains the crystal by up to 0.2%, which is averaged out in the structure that is given."]}, "run_times": {"this_property": ["r²SCAN+U finite-difference Γ-point phonons with their ground state (32 atoms, 72 k-points, spin-polarised): 56 min on 16 vCPUs (Intel Xeon).", "r²SCAN+U single point with Berry-phase polarisation, 37 runs (32 atoms, 192 k-points, spin-polarised): 55 s to 7.6 min each on 16 vCPUs, summing to 2.0 h.", "HSE06 single point (32 atoms, 24 k-points, spin-polarised): 2.4 min on 16 vCPUs (Intel Xeon).", "HSE06 DFPT permittivity and Born charges with their ground state (32 atoms, 24 k-points, spin-polarised): 2.0 h on 32 vCPUs (Intel Xeon).", "Together these used 111 vCPU-hours."]}}